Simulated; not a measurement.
{"film": "amorphous sp²-bonded BN", "gas": "NH₃", "bond": "B–N", "reaction": "B–N + NH₃ → B–NH₂ + H–N", "method": "Plane-wave PAW DFT in VASP 6.6.1, at Γ, in fixed periodic cells with one molecule and no spin. The learned potential PET-MAD, with D3(BJ), proposed paths from each bond's roomiest sides, chose the bonds that DFT repeats, and chose the optimiser's steps. r²SCAN+rVV10 converged every minimum and saddle on its own forces at 400 eV, and relaxed down both sides of each saddle. Vibrations, and the energies that an outcome or a doubt quotes, are also at those settings. The other energies are single points at those structures, at 600 eV and with harder PAW datasets for most non-metals, in r²SCAN+rVV10, r²SCAN, rev-vdW-DF2 and PBE0-D3(BJ), of which the last three may prefer other structures. The top and the products were also tried as a triplet and with opposed spins, in r²SCAN+rVV10.", "cells": "The film is modelled by 5 periodic cells, with no surface, which were chosen from 12 for a low energy and a wide gap. Each was built from chosen groups, with no dangling bond, by Wooten, Winer and Weaire's bond switching on our own rough springs, at a chosen 2.1 g/cm³, so its chemistry is assumed, and a deposited film has more defects. The learned potential PET-MAD-S 1.6 then relaxed each, with or without a brief anneal, and kept whichever of 20 or more local disturbances lowered it, and r²SCAN+rVV10 relaxed it to zero stress. This record uses 3 of them, with their atoms relaxed again in VASP.", "atoms_in_a_cell": {"B": 66, "N": 66}, "check_against_measurements": "These reactions missed our check against the literature, which is thin, and covers only H₂O and H₂ at Si–O, Ge–O, Si–Si and Si–N. With zero-point energies, r²SCAN+rVV10's lowest energies of reaction were 0.5 to 1.6 eV under four measured enthalpies, in silica, a sodium silicate and amorphous silicon, with one sign right. That mean error of 1.1 eV, or 530% of their size, misses both our first mark of 35% and the looser 0.3 eV that replaced it. Looking afterwards, we found each measured value between our lowest and typical ones, so these quickly made cells' most strained bonds are probably weaker than those that such measurements see. Only two of three measured orders were right, as H₂ came out harder to free from silicon than from its nitride. Two barriers met their mark of 25% on average, which says little: H₂'s release from silicon was 36% too high, and SiO₂'s typical barrier for H₂O matched a value that a model only extrapolates from the growth of cracks.", "known_errors": "In 14 such reactions of small molecules, all four functionals put the top too low against CCSD(T), by 0.16 to 0.23 eV on average (12 to 18%). So their agreement doesn't bound the error, and a rate may be 10³ to 10⁴ times too high at 25 °C, though tunnelling would raise the true one. Their energies of reaction were 0.03 to 0.05 eV off (4 to 8%). At 26 bonds in films, none of them a sulphide or selenide, our second DFT code agreed in r²SCAN+rVV10 to about 0.01 eV (1 to 2%). So did a 2×2×2 mesh, but for In₂O₃ and silicon's Si–Si, where it was 0.05 to 0.08 eV higher (3 to 13%). The search can miss the molecule's lowest pose near a bond, which leaves a barrier too low. The rest is by the learned potential. In a cell twice as wide, tops moved by 0.05 eV on average (3%) and products by 0.08 eV (13%), mostly down. The choice of random bonds leaves a typical value unsure by about 0.2 eV (11% of a top, and 27% of an energy of reaction), and a lowest value depends on these cells' few most strained bonds. In eight cases of silicon's compounds with no metal, a search with twice the effort moved no lowest or median top or energy of reaction by over 0.07 eV (7% of their mean size).", "definitions": "The molecule H–Y splits across one of the film's bonds M–X, to give M–Y and X–H. Here M is B, X is N, and Y is the molecule's N. Energies over the free gas include the strain of making room in a cell of fixed volume, which a surface would spare, and which can outweigh the bonds' own energies in a dense film or for a large molecule. The molecule reacts alone, inside the film. A second molecule, a surface, a charge or a radical can lower the barrier greatly. Other reactions, as where H goes to an atom that isn't bonded to M, weren't searched, and may be easier or end lower. These products too may lie lower once they have moved further apart. The top is the path's highest saddle, and the barrier counts from the lowest minimum found before it, which is usually the intact molecule near the bond or bound to M. Its way through the film to that minimum isn't included, and may be the slower step. The potential also proposed other forms of the molecule and of the products near the path's two ends, and the ways between those and the path weren't followed. The energy of reaction is that of the products' lowest form found. Where the film relaxed lower once the gas was taken away, energies count from that. Rates are for one bond, by harmonic transition-state theory, with no tunnelling or back reaction. Only the molecule, M, X and X's own H vibrate, none more softly than 60 cm⁻¹. A prefactor goes with the barrier as given, and so holds the zero-point term. The rate at 1 bar is the rate once there times the chance that a molecule is there, in equilibrium with an ideal gas, and free energies have each gas at 1 bar. The film needn't last at these temperatures.", "search": "The cells have 594 such bonds. The potential searched 24 at random, and 24 more whose tops or products were their cell's lowest in a quicker look at the rest. At the random ones it found a saddle at 20, products that didn't last at 2, the molecule splitting at another bond first at 1 and other bonds reacting too or instead at 1. Those counts aren't DFT's. At each bond with a barrier the potential then tried eight more poses of the intact molecule, and any in which the film had moved far or settled was passed over. DFT relaxed the lowest if it looked likely to add at least 0.08 eV and a tenth to the barrier, beyond any lasting change of the film at the path's start. ", "summary_eV": {"the lowest top over the free gas": {"r²SCAN+rVV10": -1.13, "r²SCAN": -0.82, "rev-vdW-DF2": -1.25, "PBE0-D3(BJ)": -1.14}, "the barrier at the bond with the lowest top": {"r²SCAN+rVV10": 0.23, "r²SCAN": 0.24, "rev-vdW-DF2": 0.14, "PBE0-D3(BJ)": 0.25}, "the lowest energy of reaction": {"r²SCAN+rVV10": -2.81, "r²SCAN": -2.52, "rev-vdW-DF2": -2.63, "PBE0-D3(BJ)": -2.88}, "a typical top over the free gas": {"r²SCAN+rVV10": 1.78, "r²SCAN": 2.08, "rev-vdW-DF2": 1.69, "PBE0-D3(BJ)": 1.69, "note": "It's over 3 bonds. M and X stay bonded at 1 of them."}, "a typical barrier": {"r²SCAN+rVV10": 2.23, "r²SCAN": 2.22, "rev-vdW-DF2": 2.12, "PBE0-D3(BJ)": 2.16, "note": "It's over 3 bonds. M and X stay bonded at 1 of them."}, "a typical energy of reaction": {"r²SCAN+rVV10": 0.0, "r²SCAN": 0.31, "rev-vdW-DF2": -0.06, "PBE0-D3(BJ)": -0.1, "note": "It's over 3 bonds. M and X stay bonded at 1 of them."}}, "methods_agree_on": {"the sign of the lowest energy of reaction": true, "the sign of a typical energy of reaction": false, "the order of the bonds' tops": false, "the order of their energies of reaction": true}, "bonds": [{"cell": 1, "atoms_M_and_X": [14, 88], "chosen_for": "being typical", "outcome": "The path has one saddle. The barrier counts from another minimum of the molecule's, which lies 0.42 eV under the path's start. The molecule rests on another atom than M, and the barrier includes its move from there, where it may split more easily. The products' lowest form is 0.19 eV under the path's own end. M and X stay bonded in the products.", "over_the_free_gas_and_the_bare_film_eV": {"before the top": {"r²SCAN+rVV10": -0.86, "r²SCAN": -0.56, "rev-vdW-DF2": -0.88, "PBE0-D3(BJ)": -0.87}, "top": {"r²SCAN+rVV10": 1.39, "r²SCAN": 1.69, "rev-vdW-DF2": 1.34, "PBE0-D3(BJ)": 1.4}, "products": {"r²SCAN+rVV10": 0.5, "r²SCAN": 0.84, "rev-vdW-DF2": 0.24, "PBE0-D3(BJ)": 0.53}}, "barrier_eV": {"r²SCAN+rVV10": 2.25, "r²SCAN": 2.25, "rev-vdW-DF2": 2.22, "PBE0-D3(BJ)": 2.27}, "r²SCAN+rVV10": {"zero-point_energies_to_add_eV": {"before the top": 0.16, "top": -0.03, "products": 0.16}, "top's_imaginary_wavenumber_with_the_rest_of_the_film_held_per_cm": 1452, "bare_film": {"M's_neighbours_Å": "N 1.43, N 1.43, N 1.47", "X's_neighbours_Å": "B 1.46, B 1.47, B 1.49", "angles_at_X_from_M_degrees": [110, 122], "distances_Å": {"M–X": 1.47}, "Bader_charges": {"M": 2.27, "X": -2.25}, "gap_at_Γ_eV": {"r²SCAN+rVV10": 2.6, "PBE0-D3(BJ)": 4.21}}, "before the top": {"distances_Å": {"M–X": 1.48, "M–Y": 3.52, "Y–H": 1.03, "X–H": 3.97}, "Bader_charges": {"M": 2.26, "X": -2.26, "Y": -1.33, "H": 0.45}, "Y's_neighbours_Å": "H 1.02, H 1.03, H 1.03, B 1.69", "other_bonds_changed": {"made": {"B–N(Y)": 1}}, "gap_at_Γ_eV": {"r²SCAN+rVV10": 2.52, "PBE0-D3(BJ)": 4.12}}, "top": {"distances_Å": {"M–X": 1.65, "M–Y": 1.64, "Y–H": 1.38, "X–H": 1.26}, "Bader_charges": {"M": 2.28, "X": -2.1, "Y": -1.42, "H": 0.5}, "gap_at_Γ_eV": {"r²SCAN+rVV10": 2.55, "PBE0-D3(BJ)": 4.16}}, "products": {"distances_Å": {"M–X": 1.65, "M–Y": 1.66, "Y–H": 2.26, "X–H": 1.03}, "Bader_charges": {"M": 2.26, "X": -1.93, "Y": -1.55, "H": 0.44}, "Y's_neighbours_Å": "H 1.02, H 1.03, B 1.66, B 1.74", "other_bonds_changed": {"made": {"B–N(Y)": 1}}, "gap_at_Γ_eV": {"r²SCAN+rVV10": 2.2, "PBE0-D3(BJ)": 3.82}}, "atoms_about_M_at_the_top_Å": "B(M) 0.00 0.00 0.00; N -0.06 0.84 1.22; N -1.23 -0.23 -0.83; N(Y) 1.21 0.49 -0.99; N(X) 0.79 -1.43 0.21; H(H) 1.30 -0.87 -0.79; H 1.99 0.95 -0.51; H 1.00 1.04 -1.82; B -1.06 -1.50 -1.55; B 1.12 0.78 2.05; B -0.96 1.95 1.40; B -0.17 -2.61 0.30; B -2.00 0.77 -1.56; B 1.83 -1.49 1.30; N 1.81 -0.50 2.35; N -1.16 -2.77 -0.74; N -0.65 -1.50 -2.92; B 0.50 -0.83 -3.53; N -0.12 -3.37 1.53; B 1.04 -3.00 2.32; N 2.32 -2.86 1.56", "rates": {"25 °C": {"log10_prefactor_per_s": 15.7, "log10_rate_once_there_per_s": -22.3, "log10_rate_at_1_bar_per_s": -22.3, "its_range_over_the_methods": [-23.1, -21.8], "free_energy_of_reaction_eV": 1.15}, "400 °C": {"log10_prefactor_per_s": 14.2, "log10_rate_once_there_per_s": -2.7, "log10_rate_at_1_bar_per_s": -5.4, "its_range_over_the_methods": [-7.7, -5.1], "free_energy_of_reaction_eV": 1.84}, "900 °C": {"log10_prefactor_per_s": 13.7, "log10_rate_once_there_per_s": 4.1, "log10_rate_at_1_bar_per_s": -0.9, "its_range_over_the_methods": [-2.2, -0.7], "free_energy_of_reaction_eV": 2.72}}}}, {"cell": 1, "atoms_M_and_X": [34, 80], "chosen_for": "a low top", "outcome": "The path has 2 saddles. With the rest of the film held, the reacting atoms have no unstable vibration at the top, so their softest stands in for it, and any rate is rougher. The products' lowest form is 0.08 eV under the path's own end.", "over_the_free_gas_and_the_bare_film_eV": {"before the top": {"r²SCAN+rVV10": -1.36, "r²SCAN": -1.06, "rev-vdW-DF2": -1.38, "PBE0-D3(BJ)": -1.39}, "top": {"r²SCAN+rVV10": -1.13, "r²SCAN": -0.82, "rev-vdW-DF2": -1.25, "PBE0-D3(BJ)": -1.14}, "products": {"r²SCAN+rVV10": -2.57, "r²SCAN": -2.29, "rev-vdW-DF2": -2.49, "PBE0-D3(BJ)": -2.63}}, "barrier_eV": {"r²SCAN+rVV10": 0.23, "r²SCAN": 0.24, "rev-vdW-DF2": 0.14, "PBE0-D3(BJ)": 0.25}, "r²SCAN+rVV10": {"zero-point_energies_to_add_eV": {"before the top": 0.16, "top": 0.12, "products": 0.15}, "each_step's_start,_saddle_and_end_over_the_path's_start,_at_the_search's_settings,_eV": [[0.0, 0.22, -1.25], [-1.25, -0.02, -1.09]], "bare_film": {"M's_neighbours_Å": "N 1.44, N 1.46, N 1.48", "X's_neighbours_Å": "B 1.43, B 1.48, B 1.51", "angles_at_X_from_M_degrees": [102, 143], "distances_Å": {"M–X": 1.48}, "Bader_charges": {"M": 2.28, "X": -2.26}, "gap_at_Γ_eV": {"r²SCAN+rVV10": 2.6, "PBE0-D3(BJ)": 4.21}}, "before the top": {"distances_Å": {"M–X": 1.59, "M–Y": 1.62, "Y–H": 1.02, "X–H": 2.75}, "Bader_charges": {"M": 2.28, "X": -2.23, "Y": -1.42, "H": 0.46}, "Y's_neighbours_Å": "H 1.02, H 1.02, H 1.04, B 1.62", "gap_at_Γ_eV": {"r²SCAN+rVV10": 2.53, "PBE0-D3(BJ)": 4.12}}, "top": {"distances_Å": {"M–X": 2.0, "M–Y": 1.58, "Y–H": 1.02, "X–H": 2.74}, "Bader_charges": {"M": 2.22, "X": -2.1, "Y": -1.48, "H": 0.47}, "gap_at_Γ_eV": {"r²SCAN+rVV10": 2.69, "PBE0-D3(BJ)": 4.28}}, "products": {"distances_Å": {"M–X": 3.46, "M–Y": 1.4, "Y–H": 3.38, "X–H": 1.02}, "Bader_charges": {"M": 2.27, "X": -1.94, "Y": -1.64, "H": 0.42}, "Y's_neighbours_Å": "H 1.01, H 1.01, B 1.40", "other_bonds_changed": {"made": {"B–N": 1}}, "gap_at_Γ_eV": {"r²SCAN+rVV10": 2.72, "PBE0-D3(BJ)": 4.32}}, "atoms_about_M_at_the_top_Å": "B(M) 0.00 0.00 0.00; N -1.01 -0.47 0.95; N 0.22 -0.88 -1.15; N(Y) -0.21 1.54 -0.31; N(X) 1.90 -0.01 0.62; H 0.27 1.67 -1.22; H -1.21 1.75 -0.36; H(H) 0.23 2.16 0.37; B -1.39 0.64 1.86; B 1.12 -0.42 -2.14; B -0.07 -2.26 -0.99; B -1.44 -1.83 0.98; B 2.21 -1.41 0.73; N 1.46 0.98 -2.17; N -1.20 -2.72 -0.19; N -0.43 0.98 2.87; B 2.74 1.08 0.88; B 2.59 1.40 -1.32; N -2.43 1.62 1.54; N 2.63 2.15 -0.04; N 1.98 -2.14 1.94; N 2.81 -2.09 -0.40; N 1.94 0.04 3.39; B -0.30 2.34 3.28; B -2.09 3.03 1.72; B 2.37 -1.34 3.07; B 2.77 1.19 3.15; N -1.02 3.43 2.63; N 3.83 1.27 2.01", "rates": {"25 °C": {"log10_prefactor_per_s": 13.5, "log10_rate_once_there_per_s": 9.7, "log10_rate_at_1_bar_per_s": 9.7, "its_range_over_the_methods": [9.2, 11.2], "free_energy_of_reaction_eV": -1.97}, "400 °C": {"log10_prefactor_per_s": 13.3, "log10_rate_once_there_per_s": 11.6, "log10_rate_at_1_bar_per_s": 11.5, "its_range_over_the_methods": [9.9, 12.3], "free_energy_of_reaction_eV": -1.35}, "900 °C": {"log10_prefactor_per_s": 13.3, "log10_rate_once_there_per_s": 12.3, "log10_rate_at_1_bar_per_s": 9.1, "its_range_over_the_methods": [7.8, 9.6], "free_energy_of_reaction_eV": -0.57}}}}, {"cell": 2, "atoms_M_and_X": [20, 123], "chosen_for": "a low top and low products", "outcome": "The path has 2 saddles. The lowest minimum before its top is no longer the intact molecule.", "over_the_free_gas_and_the_bare_film_eV": {"before the top": {"r²SCAN+rVV10": -1.26, "r²SCAN": -0.96, "rev-vdW-DF2": -1.11, "PBE0-D3(BJ)": -1.29}, "top": {"r²SCAN+rVV10": -0.64, "r²SCAN": -0.34, "rev-vdW-DF2": -0.51, "PBE0-D3(BJ)": -0.65}, "products": {"r²SCAN+rVV10": -2.81, "r²SCAN": -2.52, "rev-vdW-DF2": -2.63, "PBE0-D3(BJ)": -2.88}}, "barrier_eV": {"r²SCAN+rVV10": 0.62, "r²SCAN": 0.62, "rev-vdW-DF2": 0.61, "PBE0-D3(BJ)": 0.63}, "r²SCAN+rVV10": {"zero-point_energies_to_add_eV": {"before the top": 0.18, "top": 0.05, "products": 0.17}, "top's_imaginary_wavenumber_with_the_rest_of_the_film_held_per_cm": 818, "each_step's_start,_saddle_and_end_over_the_path's_start,_at_the_search's_settings,_eV": [[0.0, 0.17, -0.12], [-0.12, 0.5, -1.66]], "bare_film": {"M's_neighbours_Å": "N 1.45, N 1.48, N 1.51", "X's_neighbours_Å": "B 1.51, B 1.51, B 1.52", "angles_at_X_from_M_degrees": [105, 135], "distances_Å": {"M–X": 1.51}, "Bader_charges": {"M": 2.28, "X": -2.23}, "gap_at_Γ_eV": {"r²SCAN+rVV10": 2.6, "PBE0-D3(BJ)": 4.25}}, "before the top": {"distances_Å": {"M–X": 3.06, "M–Y": 1.52, "Y–H": 1.03, "X–H": 3.7}, "Bader_charges": {"M": 2.28, "X": -2.15, "Y": -1.52, "H": 0.46}, "Y's_neighbours_Å": "H 1.03, H 1.04, H 1.05, B 1.52", "gap_at_Γ_eV": {"r²SCAN+rVV10": 2.46, "PBE0-D3(BJ)": 4.13}}, "top": {"distances_Å": {"M–X": 2.83, "M–Y": 1.47, "Y–H": 1.21, "X–H": 1.48}, "Bader_charges": {"M": 2.28, "X": -2.11, "Y": -1.55, "H": 0.49}, "gap_at_Γ_eV": {"r²SCAN+rVV10": 2.71, "PBE0-D3(BJ)": 4.34}}, "products": {"distances_Å": {"M–X": 3.21, "M–Y": 1.4, "Y–H": 3.86, "X–H": 1.01}, "Bader_charges": {"M": 2.28, "X": -1.92, "Y": -1.62, "H": 0.43}, "Y's_neighbours_Å": "H 1.01, H 1.01, B 1.40", "gap_at_Γ_eV": {"r²SCAN+rVV10": 2.7, "PBE0-D3(BJ)": 4.34}}, "atoms_about_M_at_the_top_Å": "B(M) 0.00 0.00 0.00; N -1.20 0.01 -0.75; N 1.03 -0.99 0.04; N(Y) 0.55 1.30 0.43; H(H) 0.95 1.45 -0.70; H 1.35 1.28 1.06; H -0.05 2.12 0.57; B -1.40 -0.88 -1.88; B -1.93 1.25 -1.01; B 1.47 -1.70 -1.20; B 1.82 -1.40 1.17; N(X) 1.24 1.38 -2.15; B 2.38 0.51 -2.17; N 2.24 -1.03 -2.21; N -0.87 3.62 -0.05; B 1.31 2.80 -2.32; N 1.21 3.84 1.34; N 3.77 1.12 -1.98; N 0.16 3.83 -2.37; N 2.62 3.43 -2.23; B 3.75 2.58 -1.98", "rates": {"25 °C": {"log10_prefactor_per_s": 14.7, "log10_rate_once_there_per_s": 4.2, "log10_rate_at_1_bar_per_s": 4.2, "its_range_over_the_methods": [4.1, 4.5], "free_energy_of_reaction_eV": -2.18}, "400 °C": {"log10_prefactor_per_s": 13.8, "log10_rate_once_there_per_s": 9.1, "log10_rate_at_1_bar_per_s": 8.6, "its_range_over_the_methods": [6.5, 8.7], "free_energy_of_reaction_eV": -1.55}, "900 °C": {"log10_prefactor_per_s": 13.5, "log10_rate_once_there_per_s": 10.8, "log10_rate_at_1_bar_per_s": 7.0, "its_range_over_the_methods": [5.7, 7.0], "free_energy_of_reaction_eV": -0.74}}}}, {"cell": 3, "atoms_M_and_X": [34, 99], "chosen_for": "being typical", "outcome": "The path has 2 saddles. The barrier counts from another minimum of the molecule's, which lies 0.91 eV under the path's start. The molecule rests on another atom than M, and the barrier includes its move from there, where it may split more easily. The products' lowest form is 0.72 eV under the path's own end.", "over_the_free_gas_and_the_bare_film_eV": {"before the top": {"r²SCAN+rVV10": -0.25, "r²SCAN": 0.07, "rev-vdW-DF2": -0.2, "PBE0-D3(BJ)": -0.28}, "top": {"r²SCAN+rVV10": 1.95, "r²SCAN": 2.23, "rev-vdW-DF2": 2.06, "PBE0-D3(BJ)": 1.88}, "products": {"r²SCAN+rVV10": -0.67, "r²SCAN": -0.41, "rev-vdW-DF2": -0.48, "PBE0-D3(BJ)": -0.89}}, "barrier_eV": {"r²SCAN+rVV10": 2.2, "r²SCAN": 2.17, "rev-vdW-DF2": 2.26, "PBE0-D3(BJ)": 2.15}, "r²SCAN+rVV10": {"zero-point_energies_to_add_eV": {"before the top": 0.18, "top": 0.06, "products": 0.23}, "top's_imaginary_wavenumber_with_the_rest_of_the_film_held_per_cm": 1074, "each_step's_start,_saddle_and_end_over_the_path's_start,_at_the_search's_settings,_eV": [[0.0, 0.91, 0.79], [0.79, 1.34, -0.56]], "bare_film": {"M's_neighbours_Å": "N 1.42, N 1.45, N 1.50", "X's_neighbours_Å": "B 1.44, B 1.47, B 1.50", "angles_at_X_from_M_degrees": [114, 115], "distances_Å": {"M–X": 1.5}, "Bader_charges": {"M": 2.27, "X": -2.27}, "gap_at_Γ_eV": {"r²SCAN+rVV10": 2.4, "PBE0-D3(BJ)": 4.03}}, "before the top": {"distances_Å": {"M–X": 1.5, "M–Y": 4.43, "Y–H": 1.02, "X–H": 4.78}, "Bader_charges": {"M": 2.27, "X": -2.27, "Y": -1.37, "H": 0.46}, "Y's_neighbours_Å": "H 1.02, H 1.02, H 1.03, B 1.65", "other_bonds_changed": {"made": {"B–N(Y)": 1}}, "gap_at_Γ_eV": {"r²SCAN+rVV10": 2.47, "PBE0-D3(BJ)": 4.09}}, "top": {"distances_Å": {"M–X": 3.19, "M–Y": 1.43, "Y–H": 1.25, "X–H": 1.38}, "Bader_charges": {"M": 2.26, "X": -2.09, "Y": -1.63, "H": 0.48}, "gap_at_Γ_eV": {"r²SCAN+rVV10": 2.55, "PBE0-D3(BJ)": 4.18}}, "products": {"distances_Å": {"M–X": 3.07, "M–Y": 1.47, "Y–H": 3.32, "X–H": 1.02}, "Bader_charges": {"M": 2.27, "X": -1.88, "Y": -1.74, "H": 0.4}, "Y's_neighbours_Å": "H 1.02, H 1.02, B 1.47, B 1.60", "other_bonds_changed": {"made": {"B–N(Y)": 1}}, "gap_at_Γ_eV": {"r²SCAN+rVV10": 2.45, "PBE0-D3(BJ)": 4.09}}, "atoms_about_M_at_the_top_Å": "B(M) 0.00 0.00 0.00; N -0.10 1.01 0.98; N(Y) 0.67 0.36 -1.21; N -0.20 -1.41 0.13; H(H) 1.71 -0.26 -0.89; H 0.80 1.35 -1.29; H 0.23 -0.03 -2.03; B -0.79 0.49 2.13; B 1.08 1.90 0.93; B -0.31 -2.21 -1.06; B -0.80 -2.04 1.35; N -2.16 0.05 1.91; B -2.64 -0.87 0.86; N -0.22 -1.75 -2.48; N 1.10 2.85 -0.17; N(X) 3.02 -0.70 -0.76; N -0.81 2.67 -1.99; B 2.89 -0.11 -2.01; B 0.87 -1.39 -3.38; B 3.45 -1.72 0.04; N 2.18 -0.86 -3.14; N 2.64 -2.88 0.43; N 3.24 1.30 -2.21; N 1.07 1.94 -3.52; B 2.25 2.24 -2.70; N 4.89 -1.82 0.55; B 5.41 -2.39 -0.64", "rates": {"25 °C": {"log10_prefactor_per_s": 14.7, "log10_rate_once_there_per_s": -22.5, "log10_rate_at_1_bar_per_s": -29.3, "its_range_over_the_methods": [-34.0, -28.0], "free_energy_of_reaction_eV": 0.03}, "400 °C": {"log10_prefactor_per_s": 13.8, "log10_rate_once_there_per_s": -2.7, "log10_rate_at_1_bar_per_s": -10.6, "its_range_over_the_methods": [-12.7, -10.1], "free_energy_of_reaction_eV": 0.72}, "900 °C": {"log10_prefactor_per_s": 13.5, "log10_rate_once_there_per_s": 4.1, "log10_rate_at_1_bar_per_s": -4.1, "its_range_over_the_methods": [-5.3, -3.8], "free_energy_of_reaction_eV": 1.62}}}}, {"cell": 3, "atoms_M_and_X": [48, 114], "chosen_for": "being typical", "outcome": "The path has 2 saddles. The barrier counts from another minimum of the molecule's, which lies 1.51 eV under the path's start. The molecule rests on another atom than M, and the barrier includes its move from there, where it may split more easily. The products' lowest form is 0.21 eV under the path's own end.", "over_the_free_gas_and_the_bare_film_eV": {"before the top": {"r²SCAN+rVV10": -0.25, "r²SCAN": 0.07, "rev-vdW-DF2": -0.2, "PBE0-D3(BJ)": -0.28}, "top": {"r²SCAN+rVV10": 1.99, "r²SCAN": 2.33, "rev-vdW-DF2": 1.68, "PBE0-D3(BJ)": 1.79}, "products": {"r²SCAN+rVV10": 0.16, "r²SCAN": 0.48, "rev-vdW-DF2": 0.05, "PBE0-D3(BJ)": 0.05}}, "barrier_eV": {"r²SCAN+rVV10": 2.24, "r²SCAN": 2.26, "rev-vdW-DF2": 1.87, "PBE0-D3(BJ)": 2.07}, "r²SCAN+rVV10": {"zero-point_energies_to_add_eV": {"before the top": 0.18, "top": 0.06, "products": 0.16}, "top's_imaginary_wavenumber_with_the_rest_of_the_film_held_per_cm": 1501, "each_step's_start,_saddle_and_end_over_the_path's_start,_at_the_search's_settings,_eV": [[0.0, 0.12, -1.13], [-1.13, 0.64, -0.93]], "bare_film": {"M's_neighbours_Å": "N 1.45, N 1.46, N 1.48", "X's_neighbours_Å": "B 1.46, B 1.46, B 1.47", "angles_at_X_from_M_degrees": [106, 128], "distances_Å": {"M–X": 1.46}, "Bader_charges": {"M": 2.27, "X": -2.29}, "gap_at_Γ_eV": {"r²SCAN+rVV10": 2.4, "PBE0-D3(BJ)": 4.03}}, "before the top": {"distances_Å": {"M–X": 1.45, "M–Y": 3.83, "Y–H": 1.02, "X–H": 4.0}, "Bader_charges": {"M": 2.27, "X": -2.3, "Y": -1.37, "H": 0.45}, "Y's_neighbours_Å": "H 1.02, H 1.02, H 1.03, B 1.65", "other_bonds_changed": {"made": {"B–N(Y)": 1}}, "gap_at_Γ_eV": {"r²SCAN+rVV10": 2.47, "PBE0-D3(BJ)": 4.09}}, "top": {"distances_Å": {"M–X": 3.12, "M–Y": 1.45, "Y–H": 1.45, "X–H": 1.32}, "Bader_charges": {"M": 2.27, "X": -2.09, "Y": -1.52, "H": 0.48}, "other_bonds_changed": {"made": {"B–N": 2, "B–N(X)": 1, "B(M)–N": 1}}, "gap_at_Γ_eV": {"r²SCAN+rVV10": 2.45, "PBE0-D3(BJ)": 4.04}}, "products": {"distances_Å": {"M–X": 3.6, "M–Y": 1.44, "Y–H": 4.52, "X–H": 1.02}, "Bader_charges": {"M": 2.26, "X": -1.91, "Y": -1.55, "H": 0.4}, "Y's_neighbours_Å": "H 1.01, H 1.01, B 1.44", "other_bonds_changed": {"made": {"B–N": 2, "B(M)–N": 1}}, "gap_at_Γ_eV": {"r²SCAN+rVV10": 2.58, "PBE0-D3(BJ)": 4.2}}, "atoms_about_M_at_the_top_Å": "B(M) 0.00 0.00 0.00; N(Y) 0.98 -0.78 -0.73; N 0.36 0.06 1.46; N -1.36 -0.65 -0.46; N -0.40 1.52 -0.42; B -1.80 0.77 -0.22; H(H) 0.60 -1.90 0.11; H 0.73 -0.92 -1.69; H 1.94 -0.46 -0.67; B -0.62 0.73 2.23; B 1.70 -0.15 1.87; B 0.16 1.87 -1.71; N -1.74 1.41 1.39; B -1.44 -1.88 -1.25; B -0.83 2.60 0.58; N 2.91 -0.30 0.92; N(X) 0.44 -2.95 0.89; N 1.59 1.93 -1.86; N -0.33 -2.88 -1.65; B 1.79 -2.84 1.38; N 2.75 -2.65 0.28; B 3.54 -1.46 0.35; B 0.14 -3.86 -0.55; B 0.67 -2.82 -2.73; N 2.10 -2.58 -2.26; B 2.25 -3.20 -0.96; B -0.56 -3.93 1.44; N 2.26 -2.69 2.75; N -0.86 -4.69 0.29; N 1.51 -4.46 -0.87; N -0.89 -4.19 2.86", "rates": {"25 °C": {"log10_prefactor_per_s": 14.6, "log10_rate_once_there_per_s": -23.3, "log10_rate_at_1_bar_per_s": -30.1, "its_range_over_the_methods": [-35.7, -24.8], "free_energy_of_reaction_eV": 0.78}, "400 °C": {"log10_prefactor_per_s": 13.5, "log10_rate_once_there_per_s": -3.2, "log10_rate_at_1_bar_per_s": -11.2, "its_range_over_the_methods": [-13.7, -8.8], "free_energy_of_reaction_eV": 1.43}, "900 °C": {"log10_prefactor_per_s": 13.3, "log10_rate_once_there_per_s": 3.6, "log10_rate_at_1_bar_per_s": -4.6, "its_range_over_the_methods": [-6.0, -3.2], "free_energy_of_reaction_eV": 2.26}}}}], "run_times": ["r²SCAN+rVV10 relaxation of the film alone, in VASP, 3 runs (132 atoms): 158 to 298 s each on 16 vCPUs (AMD EPYC, Intel Xeon).", "a search for the reaction's paths with the learned potential PET-MAD and D3(BJ), 3 runs (136 atoms): 6,168 to 8,250 s each on 8 vCPUs (Intel Xeon).", "r²SCAN+rVV10 search for the saddle and its two sides, in VASP, with the learned potential PET-MAD choosing the steps, 5 runs (136 atoms): 2,100 to 5,233 s each on 16 vCPUs (AMD EPYC, Intel Xeon).", "r²SCAN+rVV10 relaxation of the products, in VASP, with the learned potential PET-MAD choosing the steps, 5 runs (136 atoms): 151 to 315 s each on 16 vCPUs (AMD EPYC, Intel Xeon).", "r²SCAN+rVV10 relaxation of the film once the gas is taken out, in VASP, with the learned potential PET-MAD choosing the steps, 6 runs (132 atoms): 137 to 540 s each on 16 vCPUs (AMD EPYC).", "a search for the molecule's other poses with the learned potential PET-MAD and D3(BJ), 5 runs (136 atoms): 131 to 177 s each on 4 vCPUs (AMD EPYC).", "single points in r²SCAN+rVV10, then rev-vdW-DF2, then r²SCAN, then PBE0-D3(BJ), in VASP, 19 runs (4 to 136 atoms): 165 to 1,553 s each on 16 vCPUs (AMD EPYC, Intel Xeon).", "r²SCAN+rVV10 vibrations of the reacting atoms, by finite differences, in VASP, 20 runs (132 to 136 atoms): 432 to 2,005 s each on 16 vCPUs (AMD EPYC, Intel Xeon).", "r²SCAN+rVV10 single points with no spin, opposed spins and as a triplet, in VASP, 10 runs (136 atoms): 308 to 934 s each on 16 vCPUs (AMD EPYC, Intel Xeon).", "r²SCAN+rVV10 relaxation of the intact molecule, in VASP, with the learned potential PET-MAD choosing the steps, 2 runs (136 atoms): 160 to 213 s each on 16 vCPUs (AMD EPYC).", "r²SCAN+rVV10 relaxation and vibrations of the free gas, in VASP (4 atoms): 650 s on 16 vCPUs (Intel Xeon)."]}